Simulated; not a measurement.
{"formula": "Sr3Fe2RuO9", "space_group": "P4/mmm", "property": "electric field gradients and quadrupole couplings", "method": {"name": "r²SCAN+U (U = 2.5 eV on Fe)", "program": "dft", "known_error": "In our tests on 74 crystals, none a known magnet or with a U, 83 quadrupole couplings lay typically 10% from the measured ones, but small ones can be far off, and in four salts with nearly degenerate d orbitals Fe's Mössbauer splittings were mostly 1.6 to 3 times too large."}, "notes": ["The gradients are for atoms at rest. Vzz is the tensor's principal value of largest size. A coupling is the size of eQVzz/h, for the isotope's tabulated quadrupole moment Q (Stone, IAEA, INDC(NDS)-0833, 2021). A site's number counts its element's sites in the structure's order.", "The remaining notes are on the crystal's structure and ground state.", "r²SCAN+U can choose the wrong magnetic order, or give one to a crystal that really has none."], "caution": "Some of these results are doubtful; see the notes after them.", "structure": {"cell": {"a": 3.858, "c": 12.054}, "sites": [["Sr", "1a", 0, 0, 0], ["Sr", "2g", 0, 0, 0.3191], ["Fe", "2h", 0.5, 0.5, 0.1598], ["Ru", "1d", 0.5, 0.5, 0.5], ["O", "1c", 0.5, 0.5, 0], ["O", "2e", 0, 0.5, 0.5], ["O", "2h", 0.5, 0.5, 0.3403], ["O", "4i", 0, 0.5, 0.1692]], "relaxed_in": "r²SCAN+U (U = 2.5 eV on Fe)", "starting_structure": "a calculated one from the Materials Project"}, "values": {"sites": {"Sr1": {"Vzz_1e21_V_per_m2": 0.9, "asymmetry": 0.93, "isotope": "87Sr", "quadrupole_coupling_size_MHz": 6.65, "highest_NQR_line_MHz": 1.03}, "Sr2": {"Vzz_1e21_V_per_m2": 1.09, "asymmetry": 0.57, "isotope": "87Sr", "quadrupole_coupling_size_MHz": 8.04, "highest_NQR_line_MHz": 1.3}, "Fe": {"Vzz_1e21_V_per_m2": -3.25, "asymmetry": 0.46}, "Ru": {"Vzz_1e21_V_per_m2": -11.4, "asymmetry": 0.06, "isotope": "101Ru", "quadrupole_coupling_size_MHz": 127, "highest_NQR_line_MHz": 38.0}, "O1": {"Vzz_1e21_V_per_m2": 7.21, "asymmetry": 0.06, "Vzz_axis": "along c (towards a neighbouring Fe)", "isotope": "17O", "quadrupole_coupling_size_MHz": 4.46, "highest_NQR_line_MHz": 1.34}, "O2": {"Vzz_1e21_V_per_m2": 11.9, "asymmetry": 0.11, "Vzz_axis": "at right angles to c (towards a neighbouring Ru)", "isotope": "17O", "quadrupole_coupling_size_MHz": 7.38, "highest_NQR_line_MHz": 2.21}, "O3": {"Vzz_1e21_V_per_m2": 7.6, "asymmetry": 0.15, "Vzz_axis": "along c (towards a neighbouring Ru)", "isotope": "17O", "quadrupole_coupling_size_MHz": 4.71, "highest_NQR_line_MHz": 1.41}, "O4": {"Vzz_1e21_V_per_m2": 11.6, "asymmetry": 0.14, "Vzz_axis": "at right angles to c (towards a neighbouring Fe)", "isotope": "17O", "quadrupole_coupling_size_MHz": 7.21, "highest_NQR_line_MHz": 2.15}}}, "ground_state": {"method": "r²SCAN+U", "program": "dft", "energy_above_hull_meV_per_atom": 37, "magnetic_order": "antiferromagnetic"}, "notes_on_the_results": {"notes": ["By Löwdin's projections, O2's p orbital along the axis of Vzz holds 1.46 electrons, and the two across it 1.74 each on average; O3's p orbital along the axis of Vzz holds 1.54 electrons, and the two across it 1.71 each on average; O4's p orbital along the axis of Vzz holds 1.50 electrons, and the two across it 1.76 each on average. These counts move charge from anions to cations, so they compare only between sites with like neighbours, and to about 0.03 electron. In our tests such counts followed large changes of a gradient, but not always those of about 10%.", "At Sr1, Sr2, Fe and Ru, a coarser mesh of k-points may change the gradient by up to a quarter, or by 0.04 × 10²¹ V/m² where it is small.", "The gradients are those of the magnetic state, whose order, uneven filling of the orbitals or slight distortion can give a site a gradient or an asymmetry that the structure's symmetry forbids. Where it makes a site's atoms differ, the largest is given. Vzz runs from +10.2 to +11.9 at O2 and from +8.5 to +11.6 at O4. An NQR line leaves out the hyperfine field of that order, which would split it.", "Where the asymmetry is near 1, Vzz's sign and axis say little.", "The remaining notes are on the crystal's structure and ground state.", "Another structure of this formula, one from Alexandria in space group P-3m1, lies 17 meV per atom below the crystal.", "In its magnetic order, a distortion strains the crystal by up to 0.2% and shifts atoms by up to 0.02 Å, which is averaged out in the structure that is given.", "The electrons with a U may settle in several states, and this is the lowest that a search found in this cell.", "The crystal comes out as a metal with its U, which suits insulators: a U favours moments, and an order of charges or orbitals that would open a gap can be missed.", "The ground state leaves out spin–orbit coupling, which is strong on Ru, and can change or remove the moments, and with them the order and any gap."]}, "run_times": {"this_property": ["r²SCAN+U single point with electric field gradients, 2 runs (30 atoms, spin-polarised): 39 s (144 k-points) and 74 s (336 k-points) on 16 vCPUs (Intel Xeon).", "r²SCAN+U single point (30 atoms, 576 k-points, spin-polarised): 3.7 min on 16 vCPUs (Intel Xeon).", "Together these used 90 vCPU-minutes."]}}